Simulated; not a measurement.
{"formula": "MnH2Br4", "space_group": "P-1", "property": "electric field gradients and quadrupole couplings", "method": {"name": "r²SCAN+U+rVV10 (U = 1.7 eV on Mn)", "program": "dft", "known_error": "In our tests on 74 crystals, none a known magnet or with a U, 83 quadrupole couplings lay typically 10% from the measured ones, but small ones can be far off, and in four salts with nearly degenerate d orbitals Fe's Mössbauer splittings were mostly 1.6 to 3 times too large."}, "notes": ["The gradients are for atoms at rest. Vzz is the tensor's principal value of largest size. A coupling is the size of eQVzz/h, for the isotope's tabulated quadrupole moment Q (Stone, IAEA, INDC(NDS)-0833, 2021). A site's number counts its element's sites in the structure's order.", "The gradients are those of the magnetic state, whose order, uneven filling of the orbitals or slight distortion can give a site a gradient or an asymmetry that the structure's symmetry forbids. Where it makes a site's atoms differ, the largest is given. An NQR line leaves out the hyperfine field of that order, which would split it.", "Our tests had no ²H.", "The remaining notes are on the crystal's structure and ground state.", "In our tests on five chlorides and bromides, the gap in r²SCAN with a U was up to 1.5 eV too narrow.", "r²SCAN+U+rVV10 can choose the wrong magnetic order, or give one to a crystal that really has none."], "caution": "The crystal's structure or ground state is in some doubt; see the notes after the results.", "values": {"sites": {"Mn": {"Vzz_1e21_V_per_m2": 3.47, "asymmetry": 0.28, "isotope": "55Mn", "quadrupole_coupling_size_MHz": 27.7, "highest_NQR_line_MHz": 8.19}, "H": {"Vzz_1e21_V_per_m2": 1.46, "asymmetry": 0.03, "isotope": "2H", "quadrupole_coupling_size_MHz": 0.101, "highest_NQR_line_MHz": 0.077}, "Br1": {"Vzz_1e21_V_per_m2": 54.8, "asymmetry": 0.36, "Vzz_axis": "towards a neighbouring H", "isotope": "79Br", "quadrupole_coupling_size_MHz": 409, "highest_NQR_line_MHz": 209}, "Br2": {"Vzz_1e21_V_per_m2": -17.2, "asymmetry": 0.4, "Vzz_axis": "at 78° to the line to its nearest atom, an H", "isotope": "79Br", "quadrupole_coupling_size_MHz": 128, "highest_NQR_line_MHz": 65.8}}}, "structure": {"cell": {"a": 3.855, "b": 6.179, "c": 6.91, "alpha": 87.5, "beta": 89.78, "gamma": 94.03}, "sites": [["Mn", "1a", 0, 0, 0], ["H", "2i", 0.2134, 0.4416, 0.2512], ["Br", "2i", -0.0014, 0.2524, 0.3292], ["Br", "2i", 0.5265, 0.2376, 0.8346]], "relaxed_in": "r²SCAN+U+rVV10 (U = 1.7 eV on Mn)", "starting_structure": "a calculated one from the Alexandria database"}, "ground_state": {"method": "r²SCAN+U+rVV10", "program": "dft", "energy_above_hull_meV_per_atom": 29, "magnetic_order": "antiferromagnetic"}, "notes_on_the_results": {"notes": ["By Löwdin's projections, Br1's p orbital along the axis of Vzz holds 1.36 electrons, and the two across it 1.95 each on average; Br2's p orbital along the axis of Vzz holds 1.96 electrons, and the two across it 1.82 each on average. These counts move charge from anions to cations, so they compare only between sites with like neighbours, and to about 0.03 electron. In our tests such counts followed large changes of a gradient, but not always those of about 10%.", "The remaining notes are on the crystal's structure and ground state.", "The crystal's relaxation moved far from the starting structure."]}, "run_times": {"this_property": ["r²SCAN+U+rVV10 single point with electric field gradients (14 atoms, 126 k-points, spin-polarised): 15 s on 16 vCPUs (AMD EPYC).", "r²SCAN+U+rVV10 single point (14 atoms, 126 k-points, spin-polarised): 18 s on 16 vCPUs (AMD EPYC).", "Together these used 8.8 vCPU-minutes."]}}